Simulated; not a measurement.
{"formula": "RbLu(SO4)2", "space_group": "P2/c", "property": "lattice thermal conductivity", "of": {"temperature_K": 600}, "method": {"name": "the phonons' Boltzmann equation with three-phonon, four-phonon and isotope scattering, and wave-like tunnelling between branches, on forces from r²SCAN", "program": "The DFT code, and phono3py 4.13, with our own scripts for the force constants, the four-phonon rates and the isotopes' scattering", "known_error": "In our test of r²SCAN near 300 K on 7 crystals with such strongly damped phonons, it was typically a factor of 1.4 from the measured value, and mostly too low. Our first tests had four-phonon rates from the quartic constants alone. With this record's method, on r²SCAN's or r²SCAN+rVV10's forces from the DFT code, 68 crystals' conductivities near 300 K lay a median of 12% above their measured values, and missed them by a factor of 1.3 on average. Most of those have no molecular ion."}, "notes": ["The crystal is taken as perfectly ordered, and any mixing of its elements on one kind of site, as in a solid solution, would usually lower the conductivity, and greatly if their masses differ widely.", "The conductivity is a mean over directions, for the perfect lattice as it is at 0 K, whether or not that survives to this temperature.", "The force constants were fitted to the forces in 70 randomly displaced supercells, with Born charges found by perturbation theory with r²SCAN.", "The strongest bonds set the cubic forces' share, which says little of a loosely held atom.", "The carriers' medians are weighted by the heat that each mode carries, and that of the free path needn't be the product of the other two. These medians follow whichever modes still carry the heat, so more scattering can raise them.", "Branches are counted from the lowest at each wavevector.", "The phonons' mesh has 225 wavevectors, and a listed mode's share of the heat is that of all its equivalent wavevectors together. The modes nearest Γ also stand for the longer waves that the mesh misses, so their shares, and those of the lowest frequencies, depend on the mesh. The four-phonon rates are sampled at random, so the lifetime and share of a mode that is scattered mostly that way can be far off.", "Tunnelling between branches is in the conductivity, and is left out of the shares of the heat and of the medians.", "Wavevectors q are in the reciprocal axes of the conventional cell.", "The remaining notes are on the crystal's structure and ground state.", "The gap in r²SCAN is typically 20 to 30% too narrow, by our tests."], "caution": "Some of these results are doubtful; see the notes after them.", "structure": {"cell": {"a": 8.791, "b": 5.081, "c": 7.591, "beta": 95.73}, "sites": [["Rb", "2e", 0, 0.1866, 0.25], ["Lu", "2f", 0.5, 0.1025, 0.25], ["S", "4g", 0.286, 0.3228, 0.8424], ["O", "4g", 0.1441, 0.3166, 0.9234], ["O", "4g", 0.2812, 0.1515, 0.6832], ["O", "4g", 0.3257, 0.4044, 0.2971], ["O", "4g", 0.4191, 0.2077, 0.9597]], "relaxed_in": "r²SCAN", "starting_structure": "a calculated one from the Materials Project"}, "values": {"conductivity_W_per_m_K": 0.94, "conductivity_by_axis_W_per_m_K": {"a": 0.66, "b": 1.2, "c": 0.99}, "principal_conductivities_W_per_m_K": [0.62, 1.0, 1.2], "isotopically_pure_conductivity_W_per_m_K": 0.95, "conductivity_in_100_nm_grains_W_per_m_K": 0.88, "conductivity_by_axis_within_one_100_nm_grain_W_per_m_K": {"a": 0.63, "b": 1.1, "c": 0.93}, "frequency_below_which_heat_is_carried_in_100_nm_grains_cm-1": {"50%": 54, "90%": 1149}, "percent_of_heat_by_the_lowest_three_branches_in_100_nm_grains": 53, "lattice_thermal_diffusivity_mm2_per_s": 0.37, "isochoric_heat_capacity_MJ_per_m3_K": 2.54, "heat_carriers": {"median_free_path_nm": 3.7, "median_speed_km_per_s": 2.1, "median_lifetime_ps": 1.9, "percent_of_heat_capacity_that_carries_half_the_heat": 1.4}, "frequency_below_which_heat_is_carried_cm-1": {"50%": 52, "90%": 1145}, "percent_of_heat_by_frequency_cm-1": {"0 to 200": 79, "200 to 400": 2, "400 to 600": 2, "600 to 800": 1, "800 to 1000": 1, "1000 to 1200": 11, "over 1200": 4}, "percent_of_heat_by_branch": {"1": 19, "2": 18, "3": 20, "4": 4, "5": 4, "6": 2, "7 to 72": 34}, "modes_that_carry_the_most_heat": [{"branch": 3, "at": "q = (0, 1/9, 0)", "equivalent_wavevectors": 2, "frequency_cm-1": 33, "speed_km_per_s": 4.4, "lifetime_ps": 6.8, "percent_of_heat": 3.7}, {"branch": 2, "at": "q = (0, 0, 1/5)", "equivalent_wavevectors": 2, "frequency_cm-1": 22, "speed_km_per_s": 2.4, "lifetime_ps": 16, "percent_of_heat": 3.2}, {"branch": 1, "at": "q = (0, 1/9, 0)", "equivalent_wavevectors": 2, "frequency_cm-1": 18, "speed_km_per_s": 2.4, "lifetime_ps": 18, "percent_of_heat": 3.0}, {"branch": 3, "at": "q = (0, 1/9, 1/5)", "equivalent_wavevectors": 4, "frequency_cm-1": 46, "speed_km_per_s": 3.8, "lifetime_ps": 3.8, "percent_of_heat": 3.0}, {"branch": 1, "at": "q = (1/5, 1/9, 0)", "equivalent_wavevectors": 4, "frequency_cm-1": 22, "speed_km_per_s": 2.2, "lifetime_ps": 9.9, "percent_of_heat": 2.5}, {"branch": 3, "at": "q = (0, 0, 1/5)", "equivalent_wavevectors": 2, "frequency_cm-1": 34, "speed_km_per_s": 3.8, "lifetime_ps": 3.9, "percent_of_heat": 2.1}, {"branch": 3, "at": "q = (1/5, 0, 0)", "equivalent_wavevectors": 2, "frequency_cm-1": 28, "speed_km_per_s": 3.4, "lifetime_ps": 5.7, "percent_of_heat": 2.0}, {"branch": 2, "at": "q = (1/5, 1/9, 0)", "equivalent_wavevectors": 4, "frequency_cm-1": 25, "speed_km_per_s": 2.1, "lifetime_ps": 7.3, "percent_of_heat": 1.6}], "heat_capacity_weighted_anharmonic_linewidth_percent_of_frequency": 5.1, "cubic_forces_at_classical_thermal_displacements_percent_of_harmonic": 17, "four_phonon_percent_of_heat_carrying_phonons_scattering": 16, "tunnelling_percent_of_conductivity": 32}, "ground_state": {"method": "r²SCAN", "program": "dft", "energy_above_hull_meV_per_atom": 0, "magnetic_order": "none"}, "notes_on_the_results": {"notes": ["The isotopes' scattering is by Tamura's formula, with each atom's density of modes from our own sum over 13,888 wavevectors, in place of phono3py's widths.", "The four-phonon rates are our own sum of the golden rule. Beside the quartic constants, their amplitude has the cubic ones in second order, which cancel much of the quartic term where stiff bonds swing.", "Resonances, which the three-phonon rates already count, are subtracted from the four-phonon ones, and a rate that then falls below zero is set to zero.", "The direction of the lowest principal value lies 12° from the normal to b and c.", "The conductivity would be 15% higher without four-phonon scattering, and unchanged in the relaxation-time approximation.", "Our own correction for the longest sound waves, which phono3py's mesh samples poorly, gives 9% of the conductivity.", "The grains' walls are taken to scatter every phonon. The conductivity in grains includes 0.30 W/(m K) of tunnelling, which was calculated again with the walls' scattering added to the modes' widths. The values by axis within one grain include tunnelling.", "Tunnelling isn't calculated again for the mean values without four-phonon scattering and with one isotope of each element, but is held at 0.30 W/(m K).", "By the fitted force constants, the lowest optical mode at Γ is 52 cm⁻¹, moving the atoms mostly along c, with 78% of its kinetic energy on Rb and 16% on Lu; and the lowest mode of the waves that double the cell, at q = (1/2, 0, 0), is 28 cm⁻¹, moving the atoms mostly along c, with 56% of its kinetic energy on Lu, 29% on O and 15% on S. Under 40 cm⁻¹ the fit can be off by tens of cm⁻¹, and can hide a weak instability. A mode can be low because its atoms are heavy, so these shares needn't show which atom is held most loosely.", "At 600 K its phonons are strongly damped. Heat then also shifts their frequencies, which is left out, and can change the value by a third or more.", "A separate calculation of its harmonic spectrum, by frozen waves, found no imaginary mode at its own wavevectors."]}, "run_times": {"this_property": ["Drawing of randomly displaced supercells: 2 s on 4 vCPUs (AMD EPYC).", "r²SCAN single point, 68 runs: from 9 s (72 atoms, 4 k-points) to 26 s (120 atoms, 6 k-points) on 16 vCPUs (AMD EPYC), summing to 16 min.", "r²SCAN single point, 6 runs: from 22 s (72 atoms, 3 k-points) to 28 s (120 atoms, 1 k-point) on 4 vCPUs (AMD EPYC), summing to 2.5 min.", "r²SCAN DFPT permittivity and Born charges with their ground state (24 atoms, 32 k-points, further k-points of its own for the field's response): 19 s on 16 vCPUs (AMD EPYC).", "phono3py and our own script, phonon Boltzmann transport with three-phonon scattering and randomly sampled four-phonon processes, after a fit of force constants to given forces (24 atoms, 225 three-phonon q-points): 11 min on 16 vCPUs (AMD EPYC).", "Together these used 7.4 vCPU-hours."]}}